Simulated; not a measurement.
{"formula": "ScAl7N8", "space_group": "Cm", "property": "Raman spectrum", "method": {"name": "harmonic modes at Γ, from force constants, Born charges and Raman tensors by perturbation theory in r²SCAN, with Placzek's formula for a powder's areas at 532 nm and 300 K, off resonance", "program": "The DFT code for the Raman tensors for the vibrations, the Born charges and the permittivity for the crystal's structure, with our own scripts for the modes, their symmetries and their areas", "known_error": "In our tests on 40 insulators, half of 110 measured Raman lines were met within 1.4%, and nine in ten within 7%; the line of largest area was the one that is measured strongest in 8 of 10 crystals (whose spectra we took from memory), and no efficiency was set against a measured one."}, "notes": ["Strongest means of largest area. Widths aren't calculated, and a narrow line may stand taller.", "Only a few kinds of bond are examined in naming a mode's motion, so it may also stretch others.", "The remaining notes are on the crystal's structure and ground state.", "The gap in r²SCAN is typically 20 to 30% too narrow, by our tests."], "caution": "Some of these results are doubtful; see the notes after them.", "structure": {"cell": {"a": 10.037, "b": 6.321, "c": 7.426, "beta": 132.42}, "sites": [["Sc", "2a", 0, 0, 0], ["Al", "2a", 0.0914, 0, 0.6677], ["Al", "2a", 0.5068, 0, 0.0055], ["Al", "2a", 0.5827, 0, 0.6645], ["Al", "4b", 0.2544, 0.253, 0.5017], ["Al", "4b", 0.3413, 0.2476, 0.1728], ["N", "2a", 0.2063, 0, 1.0004], ["N", "2a", 0.2828, 0, 0.6683], ["N", "2a", 0.7004, 0, 0.0034], ["N", "2a", 0.762, 0, 0.6476], ["N", "4b", 0.0329, 0.2643, 0.1804], ["N", "4b", 0.4455, 0.2523, 0.5033]], "relaxed_in": "r²SCAN", "starting_structure": "an ordered model of a disordered alloy, made by putting other elements into a structure from the Materials Project or the Crystallography Open Database and relaxing it with the learned potential PET-OMat"}, "values": {"lines_allowed_by_symmetry": 45, "strongest_line_cm-1": 765, "strongest_line_percent_of_area": 10, "strongest_line_efficiency_1e-9_per_cm_per_sr": 17, "total_efficiency_1e-9_per_cm_per_sr": 180, "lines": [{"frequency_cm-1": 200, "symmetry": "A′", "area_percent_of_strongest": 6, "kinetic_energy_and_motion": "Sc 50%, Al 29%, N 21%"}, {"frequency_cm-1": 204, "symmetry": "A″", "area_percent_of_strongest": 2, "kinetic_energy_and_motion": "Sc 39%, Al 36%, N 25%"}, {"frequency_cm-1": 219, "symmetry": "A′", "area_percent_of_strongest": 3, "kinetic_energy_and_motion": "Sc 40%, Al 35%, N 25%"}, {"frequency_cm-1": 237, "symmetry": "A″", "area_percent_of_strongest": 3, "kinetic_energy_and_motion": "Al 67%, N 28%"}, {"frequency_cm-1": 269, "symmetry": "A′", "area_percent_of_strongest": 4, "kinetic_energy_and_motion": "Al 70%, N 25%"}, {"frequency_cm-1": 272, "symmetry": "A″", "area_percent_of_strongest": 10, "kinetic_energy_and_motion": "Al 71%, N 28%"}, {"frequency_cm-1": 278, "symmetry": "A′", "area_percent_of_strongest": 8, "kinetic_energy_and_motion": "Al 71%, N 24%"}, {"frequency_cm-1": 278, "symmetry": "A″", "area_percent_of_strongest": 4, "kinetic_energy_and_motion": "Al 77%, N 23%"}, {"frequency_cm-1": 297, "symmetry": "A″", "area_percent_of_strongest": 2, "kinetic_energy_and_motion": "Al 73%, N 25%"}, {"frequency_cm-1": 299, "symmetry": "A′", "area_percent_of_strongest": 2, "kinetic_energy_and_motion": "Al 77%, N 18%"}, {"frequency_cm-1": 305, "symmetry": "A′", "area_percent_of_strongest": 9, "kinetic_energy_and_motion": "Al 75%, N 21%"}, {"frequency_cm-1": 306, "symmetry": "A″", "area_percent_of_strongest": 2, "kinetic_energy_and_motion": "Al 76%, N 23%"}, {"frequency_cm-1": 344, "symmetry": "A″", "area_percent_of_strongest": "<1", "kinetic_energy_and_motion": "Al 78%, N 19%"}, {"frequency_cm-1": 394, "symmetry": "A′", "area_percent_of_strongest": 3, "kinetic_energy_and_motion": "Al 83%"}, {"frequency_cm-1": 485, "symmetry": "A′", "area_percent_of_strongest": 30, "kinetic_energy_and_motion": "Al 72%, N 21%"}, {"frequency_cm-1": 503, "symmetry": "A′", "area_percent_of_strongest": 11, "kinetic_energy_and_motion": "Al 79%"}, {"frequency_cm-1": 527, "symmetry": "A′", "area_percent_of_strongest": 35, "kinetic_energy_and_motion": "Al 86%"}, {"frequency_cm-1": 537, "symmetry": "A′", "area_percent_of_strongest": 58, "kinetic_energy_and_motion": "Al 78%, N 20%"}, {"frequency_cm-1": 544, "symmetry": "A″", "area_percent_of_strongest": 31, "kinetic_energy_and_motion": "Al 78%"}, {"frequency_cm-1": 547, "symmetry": "A′", "area_percent_of_strongest": 5, "kinetic_energy_and_motion": "Al 74%, N 18%"}, {"frequency_cm-1": 554, "symmetry": "A″", "area_percent_of_strongest": 3, "kinetic_energy_and_motion": "Al 79%"}, {"frequency_cm-1": 583, "symmetry": "A′", "area_percent_of_strongest": 37, "kinetic_energy_and_motion": "N 58%, Al 42%; stretches Al–N"}, {"frequency_cm-1": 609, "symmetry": "A″", "area_percent_of_strongest": 18, "kinetic_energy_and_motion": "N 76%, Al 24%; stretches Al–N"}, {"frequency_cm-1": 611, "symmetry": "A′", "area_percent_of_strongest": 69, "kinetic_energy_and_motion": "N 70%, Al 26%; stretches Al–N"}, {"frequency_cm-1": 618, "symmetry": "A′", "area_percent_of_strongest": 60, "kinetic_energy_and_motion": "N 75%, Al 23%; stretches Al–N"}, {"frequency_cm-1": 622, "symmetry": "A′", "area_percent_of_strongest": 27, "kinetic_energy_and_motion": "N 62%, Al 34%; stretches Al–N"}, {"frequency_cm-1": 625, "symmetry": "A′", "area_percent_of_strongest": 58, "kinetic_energy_and_motion": "N 74%, Al 22%; stretches Al–N"}, {"frequency_cm-1": 626, "symmetry": "A″", "area_percent_of_strongest": 17, "kinetic_energy_and_motion": "N 75%, Al 25%; stretches Al–N"}, {"frequency_cm-1": 630, "symmetry": "A″", "area_percent_of_strongest": 39, "kinetic_energy_and_motion": "N 70%, Al 28%; stretches Al–N"}, {"frequency_cm-1": 637, "symmetry": "A′", "area_percent_of_strongest": 43, "kinetic_energy_and_motion": "N 72%, Al 23%; stretches Al–N"}, {"frequency_cm-1": 640, "symmetry": "A″", "area_percent_of_strongest": 50, "kinetic_energy_and_motion": "N 78%, Al 17%; stretches Al–N"}, {"frequency_cm-1": 646, "symmetry": "A′", "area_percent_of_strongest": 49, "kinetic_energy_and_motion": "N 73%, Al 27%; stretches Al–N"}, {"frequency_cm-1": 649, "symmetry": "A″", "area_percent_of_strongest": 49, "kinetic_energy_and_motion": "N 69%, Al 28%; stretches Al–N"}, {"frequency_cm-1": 655, "symmetry": "A′", "area_percent_of_strongest": 31, "kinetic_energy_and_motion": "N 74%, Al 20%; stretches Al–N"}, {"frequency_cm-1": 661, "symmetry": "A″", "area_percent_of_strongest": 20, "kinetic_energy_and_motion": "N 72%, Al 23%; stretches Al–N"}, {"frequency_cm-1": 668, "symmetry": "A″", "area_percent_of_strongest": 4, "kinetic_energy_and_motion": "N 72%, Al 28%; stretches Al–N"}, {"frequency_cm-1": 676, "symmetry": "A′", "area_percent_of_strongest": 17, "kinetic_energy_and_motion": "N 81%, Al 18%; stretches Al–N"}, {"frequency_cm-1": 684, "symmetry": "A″", "area_percent_of_strongest": 2, "kinetic_energy_and_motion": "N 76%, Al 24%; stretches Al–N"}, {"frequency_cm-1": 710, "symmetry": "A′", "area_percent_of_strongest": 11, "kinetic_energy_and_motion": "N 97%; stretches Al–N"}, {"frequency_cm-1": 711, "symmetry": "A′", "area_percent_of_strongest": 7, "kinetic_energy_and_motion": "N 89%; stretches Al–N"}, {"frequency_cm-1": 713, "symmetry": "A″", "area_percent_of_strongest": 7, "kinetic_energy_and_motion": "N 91%; stretches Al–N"}, {"frequency_cm-1": 721, "symmetry": "A′", "area_percent_of_strongest": 17, "kinetic_energy_and_motion": "N 98%; stretches Al–N"}, {"frequency_cm-1": 739, "symmetry": "A″", "area_percent_of_strongest": 28, "kinetic_energy_and_motion": "N 94%; stretches Al–N"}, {"frequency_cm-1": 742, "symmetry": "A′", "area_percent_of_strongest": 58, "kinetic_energy_and_motion": "N 93%; stretches Al–N"}, {"frequency_cm-1": 765, "symmetry": "A′", "area_percent_of_strongest": 100, "kinetic_energy_and_motion": "N 93%"}], "optical_modes_by_where_symmetry_allows_them": {"Raman and infrared": "26A′ + 19A″"}, "mean_electronic_permittivity": 4.52}, "ground_state": {"method": "r²SCAN", "program": "dft", "energy_above_hull_meV_per_atom": 84, "magnetic_order": "none"}, "notes_on_the_results": {"notes": ["The line at 611 cm⁻¹ is 69% as strong as the strongest, so the calculation's error could make them change places.", "In the vibration at 765 cm⁻¹, with the largest move of an atom taken as 0.1 Å, the first-order changes of length include −0.02 to +0.09 Å for Al–N (1.87 to 1.95 Å long, and changing most at 1.87) and −0.09 to −0.01 Å for Sc–N (2.02 to 2.07 Å long, and changing most at 2.03).", "Polar modes are given at their transverse frequencies, with only the Raman area that is scattered within about 15 cm⁻¹ of those. Their longitudinal and oblique waves scatter at other frequencies, up to 894 cm⁻¹, and are left out of the lines, the total and the shares.", "A separate calculation of its harmonic spectrum, by frozen waves, found no imaginary mode at its own wavevectors.", "The structure was relaxed with older ones. The vibrations, the Born charges and the permittivity have the older ones too."]}, "run_times": {"this_property": ["r²SCAN DFPT Γ-point phonons, permittivity and Born charges with their ground state (16 atoms, 63 k-points, further k-points of its own for the field's response): 95 s on 16 vCPUs (Intel Xeon).", "r²SCAN DFPT Raman tensors and χ⁽²⁾ with their ground state (16 atoms, 3×3×3 k-mesh, further k-points of its own for the field's response): 1.8 min on 16 vCPUs (Intel Xeon).", "Together these used 54 vCPU-minutes."]}}